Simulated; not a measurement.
{"formula": "Cu2InGaSe4", "space_group": "I-4", "property": "lattice thermal conductivity", "of": {"temperature_K": 300}, "method": {"name": "the phonons' Boltzmann equation with three-phonon, four-phonon and isotope scattering, and wave-like tunnelling between branches, on forces from r²SCAN", "program": "The DFT code, phono3py 4.13 and FourPhonon 1.3, with our own scripts for the force constants", "known_error": "In our test of r²SCAN near 300 K on 44 crystals that are bonded in three dimensions, it lay typically 13% above single crystals' measured values and 50% above polycrystals', and one in ten was off by a factor of 2."}, "notes": ["In and Ga are ordered here on sites with like surroundings, over which a real sample may mix them at random. The conductivity is the ordered model's. Scattering by disorder is left out, so the disordered alloy's may be several times lower, above all where it mixes unlike masses.", "The conductivity is a mean over directions, for the perfect lattice as it is at 0 K, whether or not that survives to this temperature.", "The force constants were fitted to the forces in 178 randomly displaced supercells, with Born charges found by perturbation theory with r²SCAN.", "The strongest bonds set the cubic forces' share, which says little of a loosely held atom.", "The carriers' medians are weighted by the heat that each mode carries, and that of the free path needn't be the product of the other two. These medians follow whichever modes still carry the heat, so more scattering can raise them.", "Branches are counted from the lowest at each wavevector.", "The phonons' mesh has 1,210 wavevectors, and a listed mode's share of the heat is that of all its equivalent wavevectors together. The modes nearest Γ also stand for the longer waves that the mesh misses, so their shares, and those of the lowest frequencies, depend on the mesh. The four-phonon rates are sampled at random, so the lifetime and share of a mode that is scattered mostly that way can be far off.", "Tunnelling between branches is in the conductivity, and is left out of the shares of the heat and of the medians.", "The grains' walls are taken to scatter every phonon. The values by axis within one grain have the bulk crystal's tunnelling.", "An element's sites are numbered in the order in which the structure lists them.", "Wavevectors q are in the reciprocal axes of the conventional cell.", "The remaining notes are on the crystal's structure and ground state.", "r²SCAN puts Cu's and Ag's filled d levels too high, so such a compound's gap is typically 0.6 to 1.1 eV too narrow, and can close."], "values": {"conductivity_W_per_m_K": 6.4, "conductivity_by_axis_W_per_m_K": {"a": 6.3, "b": 6.3, "c": 6.5}, "isotopically_pure_conductivity_W_per_m_K": 6.4, "conductivity_in_100_nm_grains_W_per_m_K": 2.5, "conductivity_by_axis_within_one_100_nm_grain_W_per_m_K": {"a": 2.6, "b": 2.6, "c": 2.5}, "frequency_below_which_heat_is_carried_in_100_nm_grains_cm-1": {"50%": 43, "90%": 91}, "percent_of_heat_by_the_lowest_three_branches_in_100_nm_grains": 73, "lattice_thermal_diffusivity_mm2_per_s": 3.8, "isochoric_heat_capacity_MJ_per_m3_K": 1.7, "heat_carriers": {"median_free_path_nm": 260, "median_speed_km_per_s": 2.2, "median_lifetime_ps": 110, "percent_of_heat_capacity_that_carries_half_the_heat": 0.37}, "frequency_below_which_heat_is_carried_cm-1": {"50%": 26, "90%": 63}, "percent_of_heat_by_frequency_cm-1": {"0 to 20": 24, "20 to 30": 34, "30 to 40": 16, "40 to 50": 11, "50 to 60": 5, "60 to 70": 3, "70 to 80": 3, "80 to 90": 1, "over 90": 4}, "percent_of_heat_by_branch": {"1": 36, "2": 29, "3": 24, "4": 1, "5": 1, "6": 2, "7 to 24": 7}, "modes_that_carry_the_most_heat": [{"branch": 3, "at": "q = (1/11, 0, 0)", "equivalent_wavevectors": 4, "frequency_cm-1": 21, "speed_km_per_s": 3.9, "lifetime_ps": 230, "percent_of_heat": 7.2}, {"branch": 3, "at": "q = (1/11, 0, 1/5)", "equivalent_wavevectors": 8, "frequency_cm-1": 34, "speed_km_per_s": 4.1, "lifetime_ps": 63, "percent_of_heat": 4.1}, {"branch": 2, "at": "q = (1/11, 0, 1/5)", "equivalent_wavevectors": 8, "frequency_cm-1": 21, "speed_km_per_s": 2.5, "lifetime_ps": 170, "percent_of_heat": 4.0}, {"branch": 2, "at": "q = (1/11, 0, 0)", "equivalent_wavevectors": 4, "frequency_cm-1": 13, "speed_km_per_s": 2.5, "lifetime_ps": 290, "percent_of_heat": 3.7}, {"branch": 3, "at": "q = (0, 0, 1/5)", "equivalent_wavevectors": 2, "frequency_cm-1": 23, "speed_km_per_s": 3.9, "lifetime_ps": 200, "percent_of_heat": 3.6}, {"branch": 1, "at": "q = (1/11, 0, 1/5)", "equivalent_wavevectors": 8, "frequency_cm-1": 13, "speed_km_per_s": 1.7, "lifetime_ps": 300, "percent_of_heat": 3.3}, {"branch": 1, "at": "q = (1/11, 0, 0)", "equivalent_wavevectors": 4, "frequency_cm-1": 13, "speed_km_per_s": 2.4, "lifetime_ps": 280, "percent_of_heat": 3.3}, {"branch": 2, "at": "q = (1/11, 1/11, 1/5)", "equivalent_wavevectors": 8, "frequency_cm-1": 19, "speed_km_per_s": 2.0, "lifetime_ps": 220, "percent_of_heat": 2.8}], "heat_capacity_weighted_anharmonic_linewidth_percent_of_frequency": 2.4, "cubic_forces_at_classical_thermal_displacements_percent_of_harmonic": 22, "four_phonon_percent_of_heat_carrying_phonons_scattering": 15, "tunnelling_percent_of_conductivity": 2}, "structure": {"cell": {"a": 5.702, "c": 11.402}, "sites": [["Cu", "2a", 0, 0, 0], ["Cu", "2c", 0, 0.5, 0.25], ["In", "2b", 0, 0, 0.5], ["Ga", "2d", 0, 0.5, 0.75], ["Se", "8g", 0.2337, 0.2356, 0.1309]], "relaxed_in": "r²SCAN", "starting_structure": "a calculated one from the Materials Project"}, "ground_state": {"method": "r²SCAN", "program": "dft", "energy_above_hull_meV_per_atom": 4, "magnetic_order": "none"}, "notes_on_the_results": {"notes": ["The conductivity would be 19% higher without four-phonon scattering, and unchanged in the relaxation-time approximation.", "Our own correction for the longest sound waves, which phono3py's mesh samples poorly, gives 17% of the conductivity.", "Tunnelling isn't calculated again for the mean values without four-phonon scattering, with one isotope of each element and in grains, but is held at 0.12 W/(m K).", "By the fitted force constants, the lowest optical mode at Γ is 61 cm⁻¹, moving the atoms mostly perpendicular to c, with 47% of its kinetic energy on Cu (30% on Cu2 and 18% on Cu1), 35% on Se and 15% on In; and the lowest mode of the waves that double the cell, at q = (1/2, 1/2, 0), is 47 cm⁻¹, with 41% of its kinetic energy on Se, 32% on Cu (21% on Cu1 and 11% on Cu2) and 23% on In.", "A separate calculation of its harmonic spectrum, by frozen waves, found no imaginary mode at its own wavevectors."]}, "run_times": {"this_property": ["Drawing of randomly displaced supercells: 1 s on 4 vCPUs (Intel Xeon).", "r²SCAN single point, 154 runs: from 34 s (24 atoms, 40 k-points) to 10 min (40 atoms, 32 k-points) on 4 vCPUs, summing to 4.6 h.", "r²SCAN single point, 10 runs (40 atoms): from 3 s (3×3×3 k-mesh) to 4 s (30 k-points) on one H100 GPU, summing to 36 s.", "r²SCAN single point, 18 runs: from 10 s (24 atoms, 32 k-points) to 2.0 min (40 atoms, 30 k-points) on 16 vCPUs, summing to 10 min.", "r²SCAN DFPT permittivity and Born charges with their ground state (8 atoms, 200 k-points, 8×8×8 k-mesh for the density and further k-points of its own for the field's response): 7.4 min on 4 vCPUs (Intel Xeon 6975P-C).", "phono3py and FourPhonon, phonon Boltzmann transport with three-phonon scattering and randomly sampled four-phonon processes, after a fit of force constants to given forces (8 atoms, 1,210 three-phonon q-points): 4.0 min on 16 vCPUs (AMD EPYC).", "Together these used 23 vCPU-hours and 36 s of an H100."]}}